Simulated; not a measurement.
{"formula": "Hf2SeS3", "space_group": "P-3m1", "property": "lattice thermal conductivity", "of": {"temperature_K": 300}, "method": {"name": "the phonons' Boltzmann equation with three-phonon, four-phonon and isotope scattering, and wave-like tunnelling between branches, on forces from r²SCAN+rVV10", "program": "The DFT code, phono3py 4.13 and FourPhonon 1.3, with our own scripts for the force constants", "known_error": "In our test of r²SCAN+rVV10 near 300 K on 14 crystals of layers or chains, and none of molecules, it was typically a factor of 1.4 from the measured value, and mostly too high."}, "notes": ["Se and S are ordered here on sites with like surroundings, over which a real sample may mix them at random. The conductivity is the ordered model's. Scattering by disorder is left out, so the disordered alloy's may be several times lower, above all where it mixes unlike masses.", "The conductivity is a mean over directions, for the perfect lattice as it is at 0 K, whether or not that survives to this temperature.", "The force constants were fitted to the forces in 90 randomly displaced supercells, with Born charges found by perturbation theory with r²SCAN.", "Across weak bonds the value is the least sure: in three layered crystals, other random supercells moved it by 11 to 24%, and the ratio of the best direction to the worst by up to 37%.", "The strongest bonds set the cubic forces' share, which says little of a loosely held atom.", "The carriers' medians are weighted by the heat that each mode carries, and that of the free path needn't be the product of the other two. These medians follow whichever modes still carry the heat, so more scattering can raise them.", "The carriers' speed along a direction is only its part that way, and the figures that name no direction are of the mean.", "Branches are counted from the lowest at each wavevector.", "The phonons' mesh has 729 wavevectors, and a listed mode's share of the heat is that of all its equivalent wavevectors together. The modes nearest Γ also stand for the longer waves that the mesh misses, so their shares, and those of the lowest frequencies, depend on the mesh.", "Tunnelling between branches is in the conductivity, and is left out of the shares of the heat and of the medians.", "An element's sites are numbered in the order in which the structure lists them.", "Wavevectors q are in the reciprocal axes of the conventional cell.", "The values leave out spin–orbit coupling."], "caution": "The crystal's structure or ground state is in some doubt; see the notes after the results.", "values": {"conductivity_W_per_m_K": 9.1, "conductivity_by_axis_W_per_m_K": {"a": 12, "b": 12, "c": 2.7}, "isotopically_pure_conductivity_W_per_m_K": 9.1, "conductivity_in_100_nm_grains_W_per_m_K": 4.5, "conductivity_by_axis_within_one_100_nm_grain_W_per_m_K": {"a": 6.2, "b": 6.2, "c": 1.1}, "frequency_below_which_heat_is_carried_in_100_nm_grains_cm-1": {"50%": 55, "90%": 118}, "percent_of_heat_by_the_lowest_three_branches_in_100_nm_grains": 50, "lattice_thermal_diffusivity_mm2_per_s": 5.5, "isochoric_heat_capacity_MJ_per_m3_K": 1.64, "heat_carriers": {"median_free_path_nm": 94, "median_speed_km_per_s": 2.6, "median_lifetime_ps": 48, "percent_of_heat_capacity_that_carries_half_the_heat": 1.3}, "heat_carriers_along_the_best_direction": {"median_speed_km_per_s": 2.4, "median_lifetime_ps": 33, "percent_of_heat_capacity_that_carries_half_the_heat": 0.7}, "heat_carriers_along_the_worst_direction": {"median_speed_km_per_s": 1.3, "median_lifetime_ps": 85, "percent_of_heat_capacity_that_carries_half_the_heat": 0.23}, "frequency_below_which_heat_is_carried_cm-1": {"50%": 33, "90%": 102}, "percent_of_heat_by_frequency_cm-1": {"0 to 20": 15, "20 to 40": 43, "40 to 60": 12, "60 to 80": 9, "80 to 100": 9, "100 to 120": 7, "over 120": 5}, "percent_of_heat_by_branch": {"1": 22, "2": 20, "3": 28, "4": 0, "5": 1, "6": 6, "7 to 36": 23}, "modes_that_carry_the_most_heat": [{"branch": 3, "at": "q = (1/9, 0, 0)", "equivalent_wavevectors": 6, "frequency_cm-1": 28, "speed_km_per_s": 4.7, "lifetime_ps": 120, "percent_of_heat": 6.3}, {"branch": 3, "at": "q = (0, 1/9, 1/9)", "equivalent_wavevectors": 6, "frequency_cm-1": 28, "speed_km_per_s": 4.4, "lifetime_ps": 140, "percent_of_heat": 6.2}, {"branch": 3, "at": "q = (1/9, 0, 1/9)", "equivalent_wavevectors": 6, "frequency_cm-1": 30, "speed_km_per_s": 4.4, "lifetime_ps": 85, "percent_of_heat": 3.8}, {"branch": 2, "at": "q = (1/9, 0, 0)", "equivalent_wavevectors": 6, "frequency_cm-1": 18, "speed_km_per_s": 2.9, "lifetime_ps": 180, "percent_of_heat": 3.5}, {"branch": 2, "at": "q = (1/9, 0, 1/9)", "equivalent_wavevectors": 6, "frequency_cm-1": 18, "speed_km_per_s": 2.6, "lifetime_ps": 180, "percent_of_heat": 2.8}, {"branch": 3, "at": "q = (1/9, 1/9, 1/9)", "equivalent_wavevectors": 12, "frequency_cm-1": 48, "speed_km_per_s": 4.2, "lifetime_ps": 27, "percent_of_heat": 1.7}, {"branch": 3, "at": "q = (0, 1/9, 2/9)", "equivalent_wavevectors": 6, "frequency_cm-1": 32, "speed_km_per_s": 3.1, "lifetime_ps": 85, "percent_of_heat": 1.6}, {"branch": 2, "at": "q = (0, 1/9, 1/9)", "equivalent_wavevectors": 6, "frequency_cm-1": 20, "speed_km_per_s": 2.6, "lifetime_ps": 89, "percent_of_heat": 1.4}], "heat_capacity_weighted_anharmonic_linewidth_percent_of_frequency": 2.8, "cubic_forces_at_classical_thermal_displacements_percent_of_harmonic": 17, "four_phonon_percent_of_heat_carrying_phonons_scattering": 7, "tunnelling_percent_of_conductivity": 3}, "structure": {"cell": {"a": 7.316, "c": 5.995}, "sites": [["Hf", "1a", 0, 0, 0], ["Hf", "3e", 0.5, 0, 0], ["Se", "2d", "1/3", "2/3", 0.2693], ["S", "6i", 0.1669, 0.8331, 0.7631]], "relaxed_in": "r²SCAN+rVV10", "starting_structure": "a calculated one from the Alexandria database"}, "ground_state": {"method": "r²SCAN+rVV10", "program": "dft", "energy_above_hull_meV_per_atom": 3, "magnetic_order": "none"}, "notes_on_the_results": {"notes": ["The conductivity would be 9% higher without four-phonon scattering, and 5% lower in the relaxation-time approximation.", "Our own correction for the longest sound waves, which phono3py's mesh samples poorly, gives 11% of the conductivity.", "The grains' walls are taken to scatter every phonon. The conductivity in grains includes 0.25 W/(m K) of tunnelling, which was calculated again with the walls' scattering added to the modes' widths. The values by axis within one grain include tunnelling.", "By the fitted force constants, the lowest optical mode at Γ is 60 cm⁻¹, moving the atoms mostly along c, with 91% of its kinetic energy on Hf (70% on Hf1 and 21% on Hf2); and the lowest mode of the waves that double the cell, at A, is 21 cm⁻¹, moving the atoms mostly perpendicular to c, with 70% of its kinetic energy on Hf (53% on Hf2 and 17% on Hf1), 16% on S and 14% on Se. Under 40 cm⁻¹ the fit can be off by tens of cm⁻¹, and can hide a weak instability. A mode can be low because its atoms are heavy, so these shares needn't show which atom is held most loosely.", "A separate calculation of its harmonic spectrum, by frozen waves, found no imaginary mode at its own wavevectors.", "The remaining notes are on the crystal's structure and ground state.", "At its size, the gap in r²SCAN+rVV10 is typically 20 to 40% too narrow, by our tests, and can be under half the real one."]}, "run_times": {"this_property": ["Drawing of randomly displaced supercells: 1 s on 4 vCPUs (Intel Xeon).", "r²SCAN+rVV10 single point, 94 runs: from 12 s (48 atoms, 6 k-points) to 39 s (60 atoms, 9 k-points) on 16 vCPUs (AMD EPYC), summing to 31 min.", "r²SCAN DFPT permittivity and Born charges with their ground state (12 atoms, 150 k-points, 576-point k-mesh for the density and further k-points of its own for the field's response): 1.8 min on 16 vCPUs (AMD EPYC).", "phono3py and FourPhonon, phonon Boltzmann transport with three-phonon scattering and randomly sampled four-phonon processes, after a fit of force constants to given forces (12 atoms, 729 three-phonon q-points): 3.4 min on 16 vCPUs (AMD EPYC).", "Together these used 9.6 vCPU-hours."]}}